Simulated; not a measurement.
{"formula": "Mg2SbS", "space_group": "R-3m", "property": "relaxed structure and formation energy", "method": {"name": "r²SCAN", "program": "dft", "known_error": "On compounds other than oxides and halides in our tests, it missed measured formation enthalpies by 0.06 eV per atom and volumes by 1.6% on average. Its competing phases and elements may have used any of our builds. Put on one zero, their energies agreed within 0.13 meV per atom in nine of ten, but about one magnetic run in fifty ended in another state."}, "notes": ["A learned potential took the relaxation's first steps, and DFT finished it. No distortion of lower symmetry was looked for, except any that an order of spins or orbitals brings, so the crystal may be unstable against one.", "The values with spin–orbit coupling rest on a further run, with no atom moved. All the others leave it out.", "The hull is built from a list of measured and predicted phases of these elements, in the same method. Most of those were relaxed by a learned potential and then loosely by DFT, which in a few left the potential's cell as it was.", "The states at the Fermi level are averaged over about 0.1 eV.", "The formation energy is relative to hcp Mg, rhombohedral Sb and orthorhombic S₈.", "Our list of phases has no other structure of this formula, so none was compared."], "values": {"formation_energy_eV_per_atom": -0.939, "energy_above_hull_meV_per_atom": 115, "cohesive_energy_eV_per_atom": 3.17, "band_gap_eV": 0.0, "states_at_fermi_level_per_eV_per_atom": 0.24, "unenhanced_sommerfeld_coefficient_mJ_per_K2_per_mol_of_atoms": 0.55, "density_g_per_cm3": 3.96, "volume_Å3_per_atom": 21.22, "magnetic_order": "none", "formation_energy_with_spin_orbit_eV_per_atom": -0.94, "band_gap_with_spin_orbit_eV": 0.0, "states_at_fermi_level_with_spin_orbit_per_eV_per_atom": 0.24, "dimensions_of_bonding": 3, "is_polar": false, "nearest_neighbours_Å": {"Mg–S": 2.62, "Mg–Sb": 2.96}, "neighbours": {"Mg": "3 S at 2.62 Å and 3 Sb at 2.96 Å", "Sb": "6 Mg at 2.96 Å [octahedron, angles 79 to 101°]", "S": "6 Mg at 2.62 Å [SMg₆ octahedron]"}, "shortest_distances_of_other_pairs_Å": {"Mg–Mg": 3.67, "Sb–Sb": 3.74}, "lowest_mixture_of_other_formulas": [{"formula": "MgS", "space_group": "Fm-3m", "share_of_atoms": 0.5, "formation_energy_eV_per_atom": -1.677, "structure_is_from": "the Materials Project"}, {"formula": "Mg3Sb2", "space_group": "Ia-3", "share_of_atoms": 0.417, "formation_energy_eV_per_atom": -0.517, "structure_is_from": "the Materials Project"}, {"formula": "Sb", "share_of_atoms": 0.083}], "energy_above_that_mixture_meV_per_atom": 115}, "structure": {"cell": {"a": 3.742, "c": 21}, "sites": [["Mg", "6c", 0, 0, 0.2372], ["Sb", "3a", 0, 0, 0], ["S", "3b", 0, 0, 0.5]], "relaxed_in": "r²SCAN", "before_relaxation": {"source": "a calculated one from the Alexandria database", "space_group": "R-3m", "cell": {"a": 3.748, "c": 21.248}, "sites": [["Mg", "6c", 0, 0, 0.2368], ["Sb", "3a", 0, 0, 0], ["S", "3b", 0, 0, 0.5]]}}, "notes_on_the_results": {"notes": ["Through its 3 S, Mg shares edges with 3 Mg, and corners with 9 Mg (Mg–S–Mg 91 to 180°). That count leaves out Sb.", "The Mg₃Sb₂ in the mixture lies 21 meV per atom below its usual form, which is in space group P-3m1 (COD 1539534).", "No moments survive from a start with parallel spins."]}, "run_times": {"relaxation_and_ground_state": ["The learned potential PET-MAD, first guess at the structure, which DFT may not use (4 atoms): 14 s on 4 vCPUs (AMD EPYC).", "r²SCAN single point, 3 runs (4 atoms): from 5 s (400 k-points, light settings) to 7 s (400 k-points, spin-polarised, light settings) on 4 vCPUs (AMD EPYC), summing to 19 s.", "r²SCAN relaxation (4 atoms, 500 k-points, 5 steps): 7 s on 4 vCPUs (AMD EPYC).", "r²SCAN relaxation (4 atoms, 2,916 k-points, 5 steps): 9 s on 16 vCPUs (AMD EPYC).", "r²SCAN single point with band energies (4 atoms, 578 k-points, bands at 300 k-points): 13 s on 4 vCPUs (Intel Xeon).", "r²SCAN single point with density of states (4 atoms, 2,025 k-points): 15 s on 4 vCPUs (AMD EPYC).", "r²SCAN+SOC single point with density of states (4 atoms, 2,025 k-points): 13 s on 16 vCPUs (AMD EPYC).", "Together these used 10 vCPU-minutes."]}}